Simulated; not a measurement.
{"formula": "Ca2Pt3GeSi4", "space_group": "P-4m2", "property": "relaxed structure and formation energy", "method": {"name": "r²SCAN", "program": "dft", "known_error": "On alloys and other crystals with few anions or none in our tests, it missed measured formation enthalpies by 0.05 eV per atom and volumes by 1.5% on average. Its competing phases and elements may have used any of our builds. Put on one zero, their energies agreed within 0.13 meV per atom in nine of ten, but about one magnetic run in fifty ended in another state."}, "notes": ["A learned potential took the relaxation's first steps, and DFT finished it. No distortion of lower symmetry was looked for, except any that an order of spins or orbitals brings, so the crystal may be unstable against one.", "The values with spin–orbit coupling rest on a further run, with no atom moved. All the others leave it out.", "The hull is built from a list of measured and predicted phases of these elements, in the same method. Most of those were relaxed by a learned potential and then loosely by DFT, which in a few left the potential's cell as it was.", "In our tests the cohesive energies of 22 transition metals missed by 0.4 eV per atom on average, and a compound carries its elements' errors in proportion.", "The states at the Fermi level are averaged over about 0.1 eV.", "A label such as Pt1 counts that element's sites, in the structure's order.", "The formation energy is relative to fcc Ca, fcc Pt, diamond Ge and diamond Si.", "Our list of phases has no other structure of this formula, so none was compared."], "values": {"formation_energy_eV_per_atom": -0.819, "energy_above_hull_meV_per_atom": 47, "cohesive_energy_eV_per_atom": 5.2, "band_gap_eV": 0.0, "states_at_fermi_level_per_eV_per_atom": 0.38, "unenhanced_sommerfeld_coefficient_mJ_per_K2_per_mol_of_atoms": 0.89, "density_g_per_cm3": 7.98, "volume_Å3_per_atom": 17.69, "magnetic_order": "none", "formation_energy_with_spin_orbit_eV_per_atom": -0.812, "band_gap_with_spin_orbit_eV": 0.0, "states_at_fermi_level_with_spin_orbit_per_eV_per_atom": 0.36, "dimensions_of_bonding": 3, "is_polar": false, "nearest_neighbours_Å": {"Pt–Si": 2.38, "Ge–Si": 2.53, "Ca–Si": 3.18}, "neighbours": {"Ca": "8 Si (4 at 3.18 and 4 at 3.24 Å), 6 Pt (4 at 3.22 and 2 at 3.30 Å) and 2 Ge at 3.30 Å", "Pt1": "4 Si at 2.53 Å, 4 Ge at 2.97 Å and 4 Ca at 3.30 Å", "Pt2": "5 Si (1 at 2.38 and 4 at 2.43 Å) and 4 Ca at 3.22 Å", "Ge": "4 Si at 2.53 Å, 4 Pt at 2.97 Å and 4 Ca at 3.30 Å", "Si1 and Si2": "4 Pt at 2.43 Å, 4 Si at 2.97 Å and 4 Ca at 3.24 Å", "Si3": "3 Pt (1 at 2.38 and 2 at 2.53 Å), 2 Ge at 2.53 Å and 4 Ca at 3.18 Å"}, "shortest_distances_of_other_pairs_Å": {"Pt–Pt": 3.86}, "lowest_mixture_of_other_formulas": [{"formula": "Ca2Pt3Si5", "space_group": "Ibam", "share_of_atoms": 0.5, "formation_energy_eV_per_atom": -0.881, "structure_is_from": "the Materials Project"}, {"formula": "CaPt2Si2", "space_group": "P4/nmm", "share_of_atoms": 0.25, "formation_energy_eV_per_atom": -1.013, "structure_is_by_analogy": true}, {"formula": "CaPtGeSi", "space_group": "Cmcm", "share_of_atoms": 0.2, "formation_energy_eV_per_atom": -0.863, "structure_is_by_analogy": true}, {"formula": "Ge", "share_of_atoms": 0.05}], "energy_above_that_mixture_meV_per_atom": 47}, "structure": {"cell": {"a": 4.205, "c": 10.007}, "sites": [["Ca", "2g", 0, 0.5, 0.2539], ["Pt", "1a", 0, 0, 0], ["Pt", "2g", 0, 0.5, 0.6227], ["Ge", "1b", 0.5, 0.5, 0], ["Si", "1c", 0.5, 0.5, 0.5], ["Si", "1d", 0, 0, 0.5], ["Si", "2g", 0, 0.5, 0.8602]], "relaxed_in": "r²SCAN", "before_relaxation": {"source": "a calculated one from the Alexandria database", "space_group": "P-4m2", "cell": {"a": 4.238, "c": 10.059}, "sites": [["Ca", "2g", 0, 0.5, 0.2525], ["Pt", "1a", 0, 0, 0], ["Pt", "2g", 0, 0.5, 0.6225], ["Ge", "1b", 0.5, 0.5, 0], ["Si", "1c", 0.5, 0.5, 0.5], ["Si", "1d", 0, 0, 0.5], ["Si", "2g", 0, 0.5, 0.8607]]}}, "notes_on_the_results": {"notes": ["No lower state came from starting with parallel spins."]}, "run_times": {"relaxation_and_ground_state": ["The learned potential PET-MAD, first guess at the structure, which DFT may not use (10 atoms): 10 s on 4 vCPUs (AMD EPYC).", "r²SCAN single point, 5 runs (10 atoms): from 10 s (196 k-points, light settings) to 26 s (486 k-points) on 4 vCPUs (AMD EPYC), summing to 95 s.", "r²SCAN relaxation, 2 runs (10 atoms, 5 steps): 12 s (256 k-points) and 14 s (486 k-points) on 16 vCPUs (AMD EPYC).", "r²SCAN single point with band energies (10 atoms, 256 k-points, bands at 126 k-points): 12 s on 16 vCPUs (AMD EPYC).", "r²SCAN single point with density of states (10 atoms, 147 k-points, 1,176-point k-mesh for the density of states): 22 s on 4 vCPUs (AMD EPYC).", "r²SCAN+SOC single point with density of states (10 atoms, 147 k-points, 1,176-point k-mesh for the density of states): 38 s on 16 vCPUs (AMD EPYC).", "Together these used 29 vCPU-minutes."]}}